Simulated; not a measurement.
{"formula": "Sc5NiRu4", "space_group": "P4/mmm", "property": "electric field gradients and quadrupole couplings", "method": {"name": "r²SCAN", "program": "our DFT code", "known_error": "In our tests on 74 crystals, 83 quadrupole couplings of various elements lay typically 10% from the measured ones, and within 25% four times in five, though small ones can be far off."}, "notes": ["The gradients are for atoms at rest. Vzz is the tensor's principal value of largest size. A coupling is the size of eQVzz/h, for the isotope's tabulated quadrupole moment Q (Stone, IAEA, INDC(NDS)-0833, 2021). A site's number counts its element's sites in the structure's order.", "The gradient at Ni is less sure than the known error says. In our repeats of gradients over 0.3 × 10²¹ V/m² that passed our other checks, our DFT code's and VASP's sizes differed by over a quarter at 17 of 48 sites of Ni and 12 of 44 of Ir, against 4% of all others."], "caution": "Some of these results are doubtful; see the notes after them.", "structure": {"cell": {"a": 3.197, "c": 15.791}, "sites": [["Sc", "1a", 0, 0, 0], ["Sc", "2g", 0, 0, 0.201], ["Sc", "2g", 0, 0, 0.4001], ["Ni", "1d", 0.5, 0.5, 0.5], ["Ru", "2h", 0.5, 0.5, 0.1015], ["Ru", "2h", 0.5, 0.5, 0.3058]], "relaxed_in": "r²SCAN", "starting_structure": "a calculated one from the Open Quantum Materials Database"}, "values": {"sites": {"Sc1": {"Vzz_1e21_V_per_m2": 0.08, "asymmetry": 0.0, "Vzz_axis": "along c", "isotope": "45Sc", "quadrupole_coupling_size_MHz": 0.447, "highest_NQR_line_MHz": 0.096}, "Sc2": {"Vzz_1e21_V_per_m2": -0.12, "asymmetry": 0.0, "Vzz_axis": "along c", "isotope": "45Sc", "quadrupole_coupling_size_MHz": 0.639, "highest_NQR_line_MHz": 0.137}, "Sc3": {"Vzz_1e21_V_per_m2": 1.45, "asymmetry": 0.0, "Vzz_axis": "along c", "isotope": "45Sc", "quadrupole_coupling_size_MHz": 7.73, "highest_NQR_line_MHz": 1.66}, "Ni": {"Vzz_1e21_V_per_m2": -1.8, "asymmetry": 0.0, "isotope": "61Ni", "quadrupole_coupling_size_MHz": 7.05, "highest_NQR_line_MHz": 3.53}, "Ru1": {"Vzz_1e21_V_per_m2": null}, "Ru2": {"Vzz_1e21_V_per_m2": 1.43, "asymmetry": 0.0, "isotope": "101Ru", "quadrupole_coupling_size_MHz": 15.9, "highest_NQR_line_MHz": 4.76}}}, "ground_state": {"method": "r²SCAN", "program": "our DFT code", "energy_above_hull_meV_per_atom": 7, "magnetic_order": "none"}, "notes_on_the_results": {"notes": ["In 10²¹ V/m², Vzz comes out as −0.29 (asymmetry 0.00) at Ru1. That isn't given as a value, since it changes much with the k-points.", "At Sc1, a coarser mesh of k-points changes the gradient by 20%.", "At Sc2, a coarser mesh of k-points changes the gradient by 21%.", "At Ni and Ru2, a coarser mesh of k-points may change the gradient by up to a quarter, or by 0.04 × 10²¹ V/m² where it is small."]}, "run_times": {"this_property": ["Our DFT code, r²SCAN single point with electric field gradients (10 atoms, 2,592 k-points): 15 s on 16 vCPUs (AMD EPYC).", "Our DFT code, r²SCAN single point with electric field gradients (10 atoms, 1,176 k-points): 36 s on 4 vCPUs (AMD EPYC).", "Together these used 6.4 vCPU-minutes."]}}